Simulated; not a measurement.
{"formula": "K10PbHf3Mo12O48", "space_group": "R-3", "property": "refractive index and optical absorption", "method": {"name": "r²SCAN by independent particles, moved to HSE06's gap, without excitons, local fields, phonons or spin–orbit coupling", "program": "dft", "known_error": "In our tests on 54 crystals with direct gaps over 1.2 eV, it missed the refractive index measured below the gap by 3% on average, while Abbe numbers were about a quarter too high, and absorption near the edge was often only half the measured."}, "notes": ["If p, d or f levels of Pb form a band edge, spin–orbit coupling mixes them, which can brighten a weak or forbidden transition, though not one that parity forbids.", "The onsets share the error of HSE06's gap. In our tests on 35 oxides of early transition metals to which it gave over 4 eV, HSE06's gap was always wider than the measured one, mostly an edge of absorption, by 1.0 eV on average.", "Coordinates of k are in the reciprocal axes of the conventional cell.", "The remaining notes are on the crystal's structure and ground state.", "In a wide-gap oxide of Ti, V, Nb, Ta, Mo or W, the gap in r²SCAN is typically 0 to 15% below the measured edge of absorption, by our tests."], "values": {"refractive_index_at_long_wavelengths": 1.9, "electronic_permittivity": 3.6, "refractive_index_at_589_nm": 1.94, "refractive_index_at_589_nm_by_polarisation": {"across c": 1.93, "along c": 1.97}, "birefringence_at_long_wavelengths": 0.032, "birefringence_at_589_nm": 0.032, "abbe_number": 27, "onset_of_direct_absorption_at_1_per_μm_eV": 4.14, "onset_above_band_gap_eV": 0.08, "onset_of_direct_absorption_at_10_per_μm_eV": 4.66, "direct_absorption_at_589_nm_per_μm": 0, "efficiency_of_an_ideal_solar_cell_0.5_μm_thick_by_direct_absorption_percent": 0.0}, "structure": {"cell": {"a": 10.66, "c": 38.06}, "sites": [["K", "6c", 0, 0, 0.1185], ["K", "6c", 0, 0, 0.348], ["K", "18f", 0.0208, 0.4016, 0.2525], ["Pb", "3a", 0, 0, 0], ["Hf", "3b", 0, 0, 0.5], ["Hf", "6c", 0, 0, 0.251], ["Mo", "18f", 0.0121, 0.3707, 0.3695], ["Mo", "18f", 0.0277, 0.6054, 0.863], ["O", "18f", 0.0101, 0.3064, 0.6575], ["O", "18f", 0.0198, 0.7648, 0.153], ["O", "18f", 0.0078, 0.8366, 0.9538], ["O", "18f", 0.0265, 0.7493, 0.8833], ["O", "18f", 0.0302, 0.2296, 0.3877], ["O", "18f", 0.0668, 0.1805, 0.4686], ["O", "18f", 0.062, 0.1791, 0.7184], ["O", "18f", 0.0771, 0.1825, 0.2189]], "relaxed_in": "r²SCAN", "starting_structure": "a calculated one from the Materials Project"}, "ground_state": {"method": "r²SCAN", "program": "dft", "energy_above_hull_meV_per_atom": 12, "magnetic_order": "none"}, "notes_on_the_results": {"notes": ["Every transition is moved up by 0.84 eV, which makes the least direct gap 4.06 eV, as in HSE06. That is also its band gap.", "The transition across r²SCAN's least direct gap, at the zone-boundary point k = (0.5, 0, 0.5), is weak: its Kane energy 2|p|²/m is 0.01 eV, as a mean over polarisations. The first transition at that point whose mean Kane energy is 1 eV or more lies 1.54 eV higher.", "Up to 11 eV, the mean ε₂, smoothed by 0.1 eV, has peaks of 0.62 at 4.7 eV, 5.9 at 6.2 eV and 4.9 at 8.8 eV."]}, "run_times": {"this_property": ["HSE06 single point with band energies (74 atoms, 4 k-points, bands at 2 k-points): 65 s on 32 vCPUs (Intel Xeon).", "r²SCAN single point with independent-particle optics (74 atoms, 16 k-points, 644 bands, k·p interpolation between the k-points): 72 s on 16 vCPUs (AMD EPYC).", "r²SCAN single point with independent-particle optics (74 atoms, 16 k-points, 1 k-point for the optics, 198 empty bands): 36 s on 16 vCPUs (AMD EPYC).", "Together these used 63 vCPU-minutes."]}}